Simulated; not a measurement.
{"series": "Core levels of compounds of Hf, as free molecules", "what_changes": "the ligands", "about": "These values are gathered from the members' own records, and the series may have further members that aren't given here. A pair of members is compared in the methods that have both. The methods disagree on it if two put it in opposite orders, each by more than any stated margin, and it's otherwise too close to tell if one is within that margin. Signs are counted likewise. A percentage is null where the mean size is within the margin. Agreement between methods doesn't show that they're right.", "quantities": [{"quantity": "Hf 4f7/2 binding energy from the vacuum level, in eV", "methods_and_checks": ["Plane-wave PAW DFT in VASP 6.6.1, as the difference of total energies with and without a core hole, corrected on a surface for the hole's periodic images. Each functional takes the same structure, which r²SCAN+rVV10 in our DFT code relaxed, mostly from a learned potential's proposal. Each element's binding energies are tied to one measured line, so the functionals' agreement on their size shows little, and it's their changes between members that test them. The runs have a frozen core, and on our test molecules r²SCAN's 2p shifts of Al, Si, P and S were on average 6 to 7% larger than all-electron PySCF's, by up to 0.6 eV, and some metals' were off by as large a share or more. A small shift whose initial- and final-state parts nearly cancel can be off by a larger one. A member with unlike atoms of an element gives the sort that its note names. Unless the quantity names an element, that atom can be of another element from one member to the next, as the one that binds comes first. Outside metals each face has its own zero, its vacuum level, so a change of binding energy between faces includes that of their potentials, and spectra wouldn't show it as it stands. Members can differ in their site and coverage, and their own records have the known errors."], "members": [{"member": "HfF4", "note": "4f7/2 of Hf bonded to 4 F; its sort is unchecked against measurements", "r²SCAN": 25.21, "HSE06": 25.28, "RPBE": 24.8, "PBEsol": 24.86}, {"member": "HfCl4", "note": "4f7/2 of Hf bonded to 4 Cl; its sort is unchecked against measurements", "r²SCAN": 24.27, "HSE06": 24.27, "RPBE": 23.91, "PBEsol": 23.89}, {"member": "HfBr4", "note": "4f7/2 of Hf bonded to 4 Br; its sort is unchecked against measurements", "r²SCAN": 23.88, "HSE06": 23.88, "RPBE": 23.48, "PBEsol": 23.5}, {"member": "HfI4", "note": "4f7/2 of Hf bonded to 4 I; its sort is unchecked against measurements", "r²SCAN": 23.29, "HSE06": 23.34, "RPBE": 22.92, "PBEsol": 22.96}, {"member": "Hf(OMe)4", "note": "4f7/2 of Hf bonded to 4 O; its sort is unchecked against measurements", "r²SCAN": 21.53, "HSE06": 21.55, "RPBE": 21.25, "PBEsol": 21.2}, {"member": "HfCp2Cl2", "note": "4f7/2 of Hf bonded to 2 Cl and 10 C; its sort is unchecked against measurements", "r²SCAN": 22.21, "HSE06": 22.08, "RPBE": 21.94, "PBEsol": 21.95}, {"member": "HfCp2Me2", "note": "4f7/2 of Hf bonded to 12 C; its sort is unchecked against measurements", "r²SCAN": 20.96, "HSE06": 20.78, "RPBE": 20.78, "PBEsol": 20.79}, {"member": "Hf(OEt)4", "note": "4f7/2 of Hf bonded to 4 O; its sort is unchecked against measurements", "r²SCAN": 21.35, "HSE06": 21.37, "RPBE": 21.07, "PBEsol": 21.03}, {"member": "Hf(MeCp)2Me(OMe)", "note": "4f7/2 of Hf bonded to O and 11 C; its sort is unchecked against measurements", "r²SCAN": 20.83, "HSE06": 20.69, "RPBE": 20.62, "PBEsol": 20.62}, {"member": "Hf(NMe2)4", "note": "4f7/2 of Hf bonded to 4 N; its sort is unchecked against measurements", "r²SCAN": 20.19, "HSE06": 20.19, "RPBE": 20.01, "PBEsol": 19.92}, {"member": "HfCp(NMe2)3", "note": "4f7/2 of Hf bonded to 3 N and 5 C; its sort is unchecked against measurements", "r²SCAN": 20.45, "HSE06": 20.39, "RPBE": 20.24, "PBEsol": 20.17}, {"member": "Hf(OiPr)4", "note": "4f7/2 of Hf bonded to 4 O; its sort is unchecked against measurements", "r²SCAN": 21.21, "HSE06": 21.23, "RPBE": 20.92, "PBEsol": 20.9}, {"member": "Hf(NEtMe)4", "note": "4f7/2 of Hf bonded to 4 N; its sort is unchecked against measurements", "r²SCAN": 20.14, "HSE06": 20.13, "RPBE": 19.94, "PBEsol": 19.86}, {"member": "Hf(OtBu)4", "note": "4f7/2 of Hf bonded to 4 O; its sort is unchecked against measurements", "r²SCAN": 21.07, "HSE06": 21.09, "RPBE": 20.78, "PBEsol": 20.77}, {"member": "Hf(NEt2)4", "note": "4f7/2 of Hf bonded to 4 N; its sort is unchecked against measurements", "r²SCAN": 20.05, "HSE06": 20.05, "RPBE": 19.84, "PBEsol": 19.78}], "agreement": {"margin": 0.1, "all methods": {"on_each_member's_sign": {"agree": 15, "disagree": 0}, "on_each_pair's_order": {"agree": 101, "disagree": 0, "too_close_to_tell": 4}}, "HSE06 against r²SCAN": {"on_each_member's_sign": {"agree": 15, "disagree": 0}, "on_each_pair's_order": {"agree": 102, "disagree": 0, "too_close_to_tell": 3}, "mean_difference": -0.0213, "mean_absolute_difference_as_percent_of_the_mean_size": 0.2, "mean_absolute_difference_in_changes_between_members_as_percent_of_their_mean_size": 4.2}, "RPBE against r²SCAN": {"on_each_member's_sign": {"agree": 15, "disagree": 0}, "on_each_pair's_order": {"agree": 102, "disagree": 0, "too_close_to_tell": 3}, "mean_difference": -0.276, "mean_absolute_difference_as_percent_of_the_mean_size": 1.3, "mean_absolute_difference_in_changes_between_members_as_percent_of_their_mean_size": 5.0}, "PBEsol against r²SCAN": {"on_each_member's_sign": {"agree": 15, "disagree": 0}, "on_each_pair's_order": {"agree": 102, "disagree": 0, "too_close_to_tell": 3}, "mean_difference": -0.296, "mean_absolute_difference_as_percent_of_the_mean_size": 1.4, "mean_absolute_difference_in_changes_between_members_as_percent_of_their_mean_size": 3.6}}}, {"quantity": "Cl 2p3/2 binding energy from the vacuum level, in eV", "methods_and_checks": ["Plane-wave PAW DFT in VASP 6.6.1, as the difference of total energies with and without a core hole, corrected on a surface for the hole's periodic images. Each functional takes the same structure, which r²SCAN+rVV10 in our DFT code relaxed, mostly from a learned potential's proposal. Each element's binding energies are tied to one measured line, so the functionals' agreement on their size shows little, and it's their changes between members that test them. The runs have a frozen core, and on our test molecules r²SCAN's 2p shifts of Al, Si, P and S were on average 6 to 7% larger than all-electron PySCF's, by up to 0.6 eV, and some metals' were off by as large a share or more. A small shift whose initial- and final-state parts nearly cancel can be off by a larger one. A member with unlike atoms of an element gives the sort that its note names. Unless the quantity names an element, that atom can be of another element from one member to the next, as the one that binds comes first. Outside metals each face has its own zero, its vacuum level, so a change of binding energy between faces includes that of their potentials, and spectra wouldn't show it as it stands. Members can differ in their site and coverage, and their own records have the known errors."], "members": [{"member": "HfCl4", "note": "2p3/2 of Cl bonded to Hf; its sort is unchecked against measurements", "r²SCAN": 206.13, "HSE06": 206.15, "RPBE": 206.03, "PBEsol": 206.14}, {"member": "HfCp2Cl2", "note": "2p3/2 of Cl bonded to Hf; its sort is unchecked against measurements", "r²SCAN": 204.2, "HSE06": 204.18, "RPBE": 204.14, "PBEsol": 204.28}], "agreement": {"margin": 0.1, "all methods": {"on_each_member's_sign": {"agree": 2, "disagree": 0}, "on_each_pair's_order": {"agree": 1, "disagree": 0}}, "HSE06 against r²SCAN": {"on_each_member's_sign": {"agree": 2, "disagree": 0}, "on_each_pair's_order": {"agree": 1, "disagree": 0}, "mean_difference": 0.0, "mean_absolute_difference_as_percent_of_the_mean_size": 0.0, "mean_absolute_difference_in_changes_between_members_as_percent_of_their_mean_size": 2.1}, "RPBE against r²SCAN": {"on_each_member's_sign": {"agree": 2, "disagree": 0}, "on_each_pair's_order": {"agree": 1, "disagree": 0}, "mean_difference": -0.08, "mean_absolute_difference_as_percent_of_the_mean_size": 0.0, "mean_absolute_difference_in_changes_between_members_as_percent_of_their_mean_size": 2.1}, "PBEsol against r²SCAN": {"on_each_member's_sign": {"agree": 2, "disagree": 0}, "on_each_pair's_order": {"agree": 1, "disagree": 0}, "mean_difference": 0.045, "mean_absolute_difference_as_percent_of_the_mean_size": 0.0, "mean_absolute_difference_in_changes_between_members_as_percent_of_their_mean_size": 3.6}}}, {"quantity": "C 1s binding energy from the vacuum level, in eV", "methods_and_checks": ["Plane-wave PAW DFT in VASP 6.6.1, as the difference of total energies with and without a core hole, corrected on a surface for the hole's periodic images. Each functional takes the same structure, which r²SCAN+rVV10 in our DFT code relaxed, mostly from a learned potential's proposal. Each element's binding energies are tied to one measured line, so the functionals' agreement on their size shows little, and it's their changes between members that test them. The runs have a frozen core, and on our test molecules r²SCAN's 2p shifts of Al, Si, P and S were on average 6 to 7% larger than all-electron PySCF's, by up to 0.6 eV, and some metals' were off by as large a share or more. A small shift whose initial- and final-state parts nearly cancel can be off by a larger one. A member with unlike atoms of an element gives the sort that its note names. Unless the quantity names an element, that atom can be of another element from one member to the next, as the one that binds comes first. Outside metals each face has its own zero, its vacuum level, so a change of binding energy between faces includes that of their potentials, and spectra wouldn't show it as it stands. Members can differ in their site and coverage, and their own records have the known errors."], "members": [{"member": "Hf(OMe)4", "note": "1s of C bonded to 3 H and O; its sort is unchecked against measurements", "r²SCAN": 291.98, "HSE06": 292.01, "RPBE": 291.87, "PBEsol": 291.94}, {"member": "HfCp2Cl2", "note": "1s of C bonded to H, 2 C and Hf; its sort is unchecked against measurements", "r²SCAN": 290.55, "HSE06": 290.62, "RPBE": 290.43, "PBEsol": 290.62}, {"member": "HfCp2Me2", "note": "1s of C bonded to H, 2 C and Hf; its sort is unchecked against measurements", "r²SCAN": 290.16, "HSE06": 290.23, "RPBE": 290.07, "PBEsol": 290.25}, {"member": "Hf(OEt)4", "note": "1s of C bonded to 3 H and C; its sort is unchecked against measurements", "r²SCAN": 290.35, "HSE06": 290.37, "RPBE": 290.3, "PBEsol": 290.36}, {"member": "Hf(MeCp)2Me(OMe)", "note": "1s of C bonded to H, 2 C and Hf; only 4 of the 8 such atoms; its sort is unchecked against measurements", "r²SCAN": 289.75, "HSE06": 289.83, "RPBE": 289.68, "PBEsol": 289.86}, {"member": "Hf(NMe2)4", "note": "1s of C bonded to 3 H and N; its sort is unchecked against measurements", "r²SCAN": 290.85, "HSE06": 290.88, "RPBE": 290.78, "PBEsol": 290.83}, {"member": "HfCp(NMe2)3", "note": "1s of C bonded to H, 2 C and Hf; its sort is unchecked against measurements", "r²SCAN": 289.94, "HSE06": 290.04, "RPBE": 289.84, "PBEsol": 290.0}, {"member": "Hf(OiPr)4", "note": "1s of C bonded to 3 H and C; its sort is unchecked against measurements", "r²SCAN": 290.17, "HSE06": 290.19, "RPBE": 290.12, "PBEsol": 290.19}, {"member": "Hf(NEtMe)4", "note": "1s of C bonded to 3 H and C; its sort is unchecked against measurements", "r²SCAN": 290.1, "HSE06": 290.11, "RPBE": 290.06, "PBEsol": 290.1}, {"member": "Hf(OtBu)4", "note": "1s of C bonded to 3 H and C; its sort is unchecked against measurements", "r²SCAN": 290.03, "HSE06": 290.05, "RPBE": 289.99, "PBEsol": 290.06}, {"member": "Hf(NEt2)4", "note": "1s of C bonded to 3 H and C; its sort is unchecked against measurements", "r²SCAN": 289.97, "HSE06": 289.99, "RPBE": 289.91, "PBEsol": 289.96}], "agreement": {"margin": 0.1, "all methods": {"on_each_member's_sign": {"agree": 11, "disagree": 0}, "on_each_pair's_order": {"agree": 45, "disagree": 0, "too_close_to_tell": 10}}, "HSE06 against r²SCAN": {"on_each_member's_sign": {"agree": 11, "disagree": 0}, "on_each_pair's_order": {"agree": 47, "disagree": 0, "too_close_to_tell": 8}, "mean_difference": 0.0427, "mean_absolute_difference_as_percent_of_the_mean_size": 0.0, "mean_absolute_difference_in_changes_between_members_as_percent_of_their_mean_size": 5.5}, "RPBE against r²SCAN": {"on_each_member's_sign": {"agree": 11, "disagree": 0}, "on_each_pair's_order": {"agree": 47, "disagree": 0, "too_close_to_tell": 8}, "mean_difference": -0.0727, "mean_absolute_difference_as_percent_of_the_mean_size": 0.0, "mean_absolute_difference_in_changes_between_members_as_percent_of_their_mean_size": 5.3}, "PBEsol against r²SCAN": {"on_each_member's_sign": {"agree": 11, "disagree": 0}, "on_each_pair's_order": {"agree": 46, "disagree": 0, "too_close_to_tell": 9}, "mean_difference": 0.0291, "mean_absolute_difference_as_percent_of_the_mean_size": 0.0, "mean_absolute_difference_in_changes_between_members_as_percent_of_their_mean_size": 9.1}}}, {"quantity": "O 1s binding energy from the vacuum level, in eV", "methods_and_checks": ["Plane-wave PAW DFT in VASP 6.6.1, as the difference of total energies with and without a core hole, corrected on a surface for the hole's periodic images. Each functional takes the same structure, which r²SCAN+rVV10 in our DFT code relaxed, mostly from a learned potential's proposal. Each element's binding energies are tied to one measured line, so the functionals' agreement on their size shows little, and it's their changes between members that test them. The runs have a frozen core, and on our test molecules r²SCAN's 2p shifts of Al, Si, P and S were on average 6 to 7% larger than all-electron PySCF's, by up to 0.6 eV, and some metals' were off by as large a share or more. A small shift whose initial- and final-state parts nearly cancel can be off by a larger one. A member with unlike atoms of an element gives the sort that its note names. Unless the quantity names an element, that atom can be of another element from one member to the next, as the one that binds comes first. Outside metals each face has its own zero, its vacuum level, so a change of binding energy between faces includes that of their potentials, and spectra wouldn't show it as it stands. Members can differ in their site and coverage, and their own records have the known errors."], "members": [{"member": "Hf(OMe)4", "note": "1s of O bonded to C and Hf; its sort is unchecked against measurements", "r²SCAN": 536.89, "HSE06": 536.87, "RPBE": 536.77, "PBEsol": 537.01}, {"member": "Hf(OEt)4", "note": "1s of O bonded to C and Hf; its sort is unchecked against measurements", "r²SCAN": 536.56, "HSE06": 536.55, "RPBE": 536.44, "PBEsol": 536.68}, {"member": "Hf(MeCp)2Me(OMe)", "note": "1s of O bonded to C and Hf; its sort is unchecked against measurements", "r²SCAN": 536.44, "HSE06": 536.35, "RPBE": 536.34, "PBEsol": 536.62}, {"member": "Hf(OiPr)4", "note": "1s of O bonded to C and Hf; its sort is unchecked against measurements", "r²SCAN": 536.4, "HSE06": 536.37, "RPBE": 536.26, "PBEsol": 536.52}, {"member": "Hf(OtBu)4", "note": "1s of O bonded to C and Hf; its sort is unchecked against measurements", "r²SCAN": 536.22, "HSE06": 536.2, "RPBE": 536.08, "PBEsol": 536.35}], "agreement": {"margin": 0.1, "all methods": {"on_each_member's_sign": {"agree": 5, "disagree": 0}, "on_each_pair's_order": {"agree": 8, "disagree": 0, "too_close_to_tell": 2}}, "HSE06 against r²SCAN": {"on_each_member's_sign": {"agree": 5, "disagree": 0}, "on_each_pair's_order": {"agree": 9, "disagree": 0, "too_close_to_tell": 1}, "mean_difference": -0.034, "mean_absolute_difference_as_percent_of_the_mean_size": 0.0, "mean_absolute_difference_in_changes_between_members_as_percent_of_their_mean_size": 11.3}, "RPBE against r²SCAN": {"on_each_member's_sign": {"agree": 5, "disagree": 0}, "on_each_pair's_order": {"agree": 8, "disagree": 0, "too_close_to_tell": 2}, "mean_difference": -0.124, "mean_absolute_difference_as_percent_of_the_mean_size": 0.0, "mean_absolute_difference_in_changes_between_members_as_percent_of_their_mean_size": 6.7}, "PBEsol against r²SCAN": {"on_each_member's_sign": {"agree": 5, "disagree": 0}, "on_each_pair's_order": {"agree": 8, "disagree": 0, "too_close_to_tell": 2}, "mean_difference": 0.134, "mean_absolute_difference_as_percent_of_the_mean_size": 0.0, "mean_absolute_difference_in_changes_between_members_as_percent_of_their_mean_size": 8.7}}}, {"quantity": "N 1s binding energy from the vacuum level, in eV", "methods_and_checks": ["Plane-wave PAW DFT in VASP 6.6.1, as the difference of total energies with and without a core hole, corrected on a surface for the hole's periodic images. Each functional takes the same structure, which r²SCAN+rVV10 in our DFT code relaxed, mostly from a learned potential's proposal. Each element's binding energies are tied to one measured line, so the functionals' agreement on their size shows little, and it's their changes between members that test them. The runs have a frozen core, and on our test molecules r²SCAN's 2p shifts of Al, Si, P and S were on average 6 to 7% larger than all-electron PySCF's, by up to 0.6 eV, and some metals' were off by as large a share or more. A small shift whose initial- and final-state parts nearly cancel can be off by a larger one. A member with unlike atoms of an element gives the sort that its note names. Unless the quantity names an element, that atom can be of another element from one member to the next, as the one that binds comes first. Outside metals each face has its own zero, its vacuum level, so a change of binding energy between faces includes that of their potentials, and spectra wouldn't show it as it stands. Members can differ in their site and coverage, and their own records have the known errors."], "members": [{"member": "Hf(NMe2)4", "note": "1s of N bonded to 2 C and Hf; its sort is unchecked against measurements", "r²SCAN": 402.96, "HSE06": 403.0, "RPBE": 402.9, "PBEsol": 403.13}, {"member": "HfCp(NMe2)3", "note": "1s of N bonded to 2 C and Hf; its sort is unchecked against measurements", "r²SCAN": 402.94, "HSE06": 402.93, "RPBE": 402.89, "PBEsol": 403.14}, {"member": "Hf(NEtMe)4", "note": "1s of N bonded to 2 C and Hf; its sort is unchecked against measurements", "r²SCAN": 402.76, "HSE06": 402.82, "RPBE": 402.7, "PBEsol": 402.94}, {"member": "Hf(NEt2)4", "note": "1s of N bonded to 2 C and Hf; its sort is unchecked against measurements", "r²SCAN": 402.51, "HSE06": 402.58, "RPBE": 402.45, "PBEsol": 402.7}], "agreement": {"margin": 0.1, "all methods": {"on_each_member's_sign": {"agree": 4, "disagree": 0}, "on_each_pair's_order": {"agree": 5, "disagree": 0, "too_close_to_tell": 1}}, "HSE06 against r²SCAN": {"on_each_member's_sign": {"agree": 4, "disagree": 0}, "on_each_pair's_order": {"agree": 5, "disagree": 0, "too_close_to_tell": 1}, "mean_difference": 0.04, "mean_absolute_difference_as_percent_of_the_mean_size": 0.0, "mean_absolute_difference_in_changes_between_members_as_percent_of_their_mean_size": 17.0}, "RPBE against r²SCAN": {"on_each_member's_sign": {"agree": 4, "disagree": 0}, "on_each_pair's_order": {"agree": 5, "disagree": 0, "too_close_to_tell": 1}, "mean_difference": -0.0575, "mean_absolute_difference_as_percent_of_the_mean_size": 0.0, "mean_absolute_difference_in_changes_between_members_as_percent_of_their_mean_size": 2.0}, "PBEsol against r²SCAN": {"on_each_member's_sign": {"agree": 4, "disagree": 0}, "on_each_pair's_order": {"agree": 5, "disagree": 0, "too_close_to_tell": 1}, "mean_difference": 0.185, "mean_absolute_difference_as_percent_of_the_mean_size": 0.0, "mean_absolute_difference_in_changes_between_members_as_percent_of_their_mean_size": 6.5}}}]}